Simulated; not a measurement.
{"formula": "HfAlSi", "space_group": "Cmcm", "property": "plasma frequency and Fermi velocity", "method": {"name": "r²SCAN", "program": "The DFT code and BoltzTraP2 26.3.1", "known_error": "In our tests on 28 metals, its plasma frequencies missed the measured ones by 13% in the median and were mostly too high, most of all in the magnets Fe and FeSn, at 1.7 and 2.6 times the measured."}, "notes": ["BoltzTraP2 interpolated the bands from 860 irreducible k-points. The sums over the Fermi surface are at 300 K, without spin–orbit coupling. The plasma frequency is Drude's, unscreened. All electrons are taken to have one mean free path λ, which isn't calculated. Correlations that make electrons heavier are left out."], "values": {"plasma_frequency_eV": 4.99, "rms_fermi_velocity_1e5_m_per_s": 6.38, "resistivity_times_mean_free_path_1e-16_ohm_m2": 13.5, "lowest_plasma_frequency_eV": 4.19, "highest_plasma_frequency_eV": 5.6, "resistivity_times_mean_free_path_along_best_axis_1e-16_ohm_m2": 10.4, "resistivity_times_mean_free_path_along_worst_axis_1e-16_ohm_m2": 17.1}, "structure": {"cell": {"a": 3.841, "b": 14.154, "c": 3.732}, "sites": [["Hf", "4c", 0, 0.0917, 0.25], ["Al", "4c", 0, 0.7499, 0.25], ["Si", "4c", 0, 0.4357, 0.25]], "relaxed_in": "r²SCAN", "starting_structure": "a calculated one from the Alexandria database"}, "ground_state": {"method": "r²SCAN", "program": "dft", "energy_above_hull_meV_per_atom": 88, "magnetic_order": "none"}, "notes_on_the_results": {"notes": ["The plasma frequency is 5.60 eV along c, 5.08 along a and 4.19 along b, with a root mean square of 4.99. On their own k-mesh, these sums have 0.40 states per eV and atom at the Fermi level.", "The resistivity times λ is 10.4 × 10⁻¹⁶ Ω m² along c, 14.9 along a and 17.1 along b, with a harmonic mean of 13.5."]}, "run_times": {"this_property": ["r²SCAN single point with band energies (6 atoms, 448 k-points, bands at 138 k-points): 13 s on 4 vCPUs (AMD EPYC).", "r²SCAN single point with band energies, 4 runs (6 atoms, 448 k-points): from 6 s (bands at 335 k-points) to 10 s (bands at 320 k-points) on 16 vCPUs (AMD EPYC), summing to 34 s.", "BoltzTraP2, band interpolation and Boltzmann transport, 3 runs (6 atoms, 3 bands): from 9 s (138 irreducible k-points) to 12 s (860 irreducible k-points) on 4 vCPUs (AMD EPYC), summing to 30 s.", "Together these used 12 vCPU-minutes."]}}